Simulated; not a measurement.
{"formula": "MgZrSb2", "space_group": "P-3m1", "property": "optical response and colour of a metal", "method": {"name": "r²SCAN+rVV10", "program": "dft", "known_error": "In our tests on 21 metals, its reflectance near 633 nm missed the measured one by 4 percentage points in the median, but by 19 to 28 in copper, TiN and AuAl₂, and in an earlier test by 38 in VN."}, "notes": ["The spectrum is that of independent particles, without local fields or spin–orbit coupling. The free electrons' damping isn't calculated, but taken as 0.1 eV. The transitions between bands are smeared by 0.1 eV, and their lifetimes, which would smooth peaks and dips, are left out.", "A reflectance is a flat surface's at normal incidence, and the colour is that of its mirror reflection in daylight. They and ε are means over polarisations. The film is free-standing and has that mean ε, and the sunlight is AM1.5G. The sphere is far smaller than the wavelength, and a value for a range is a mean over photon energy. The dip is the lowest clear local minimum from 390 to 750 nm, and its place is only rough.", "The lowest plasmon is taken as the first energy at which ε₁ rises through zero with an ε₂ under 2, or under 5 if that zero is sharp. The strongest peak of energy loss can lie far higher. Over 8 eV ε₁ often grazes zero, so the plasmon can be many eV wide, and another zero could have counted. Its energy hasn't been tested against measurement."], "structure": {"cell": {"a": 4.112, "c": 6.915}, "sites": [["Mg", "1a", 0, 0, 0], ["Zr", "1b", 0, 0, 0.5], ["Sb", "2d", "1/3", "2/3", 0.2497]], "relaxed_in": "r²SCAN+rVV10", "starting_structure": "a calculated one from the Alexandria database"}, "values": {"unscreened_plasma_energy_of_free_electrons_eV": 3.34, "least_unscreened_plasma_energy_over_polarisations_eV": 2.39, "polarisation_of_plasmon_and_onset": "across c", "lowest_plasmon_eV": 15.62, "interband_onset_eV": null, "reflectance_percent": {"450 nm": 37, "550 nm": 37, "633 nm": 40, "650 nm": 42}, "permittivity_at_633_nm": {"ε1": 3.7, "ε2": 9.3}, "dip_in_reflectance": {"wavelength_nm": 530, "reflectance_percent": 37}, "interband_ε2": {"0.5 eV": 16, "0.75 eV": 22, "1 eV": 27, "1.25 eV": 25, "1.5 eV": 15, "2 eV": 9.2, "3 eV": 10, "5 eV": 13}, "colour_CIELAB": {"L*": 68, "a*": 2, "b*": 0, "C*": 2}, "sunlight_absorbed_by_an_opaque_piece_percent": 52, "daylight_through_a_10_nm_film_percent": 41, "width_of_hyperbolic_range_eV": 0.0, "absorption_of_a_small_sphere_in_water_um2_per_um3": {"400 to 700 nm": 16, "700 to 1350 nm": 6.1}, "mean_interband_ε2_from_800_to_2500_nm": 22}, "ground_state": {"method": "r²SCAN+rVV10", "program": "dft", "energy_above_hull_meV_per_atom": 12, "magnetic_order": "none"}, "notes_on_the_results": {"notes": ["The free electrons' plasma energy is 3.34 eV (3.7 across c and 2.4 along c). The plasmon is given for light polarised across c, where the crystal conducts best. That polarisation's ε₁ first rises through zero at 0.61 eV, but with an ε₂ of 25 that is too damped to count as a plasmon. The lowest zero that is sharp, or has little loss, is the plasmon at 15.62 eV.", "Up to 8 eV, the mean ε₂ of the transitions between bands has local peaks of 27 at 1.0 eV, 15 at 3.6 eV and 13 at 5.1 eV. For light polarised across c, the ε₂ of the transitions between bands is already over 1 at 0.3 eV, the lowest energy that is looked at, so no onset is given. A clear window, in which it stays under 1 just above the plasmon, is looked for only where the plasmon lies under 5 eV.", "At 633 nm, by axis, ε is −0.37 + 8.9i across c and 12 + 10i along c. Depending on the polarisation, it reflects 41% across c and 38% along c, a contrast of 3 points.", "The absorption of a small sphere of it in water has no strong, clear peak between 0.5 and 5 eV, but rises to 38 μm² per μm³ by 5 eV. The sphere's plasmon needs ε₁ near −3.5 and a small ε₂.", "From 4.06 eV to 4.95 eV, ε₁ is negative for one polarisation and positive for another, and that is the widest of several such stretches. But to count as hyperbolic it has to be larger in size than ε₂ in both, and no such range is 0.05 eV wide. Within that stretch it comes nearest at 4.34 eV, where ε is 1.5 + 7.5i across c and −2.6 + 13i along c."]}, "run_times": {"this_property": ["r²SCAN+rVV10 single point with independent-particle optics (4 atoms, 756 k-points, 61 bands, k·p interpolation between the k-points): 35 s on 4 vCPUs (Intel Xeon)."]}}